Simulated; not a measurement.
{"formula": "BaSrMgP2", "space_group": "Cmc2_1", "property": "orbital make-up of the electronic states", "method": {"name": "r²SCAN+rVV10, with Löwdin's projections of the states", "program": "our DFT code", "known_error": "In our tests on 61 crystals, our DFT code and VASP agreed within 0.05 eV on a centre and 1 point on a share nine times in ten, but another choice of orbitals often changes a share by 10 to 60% of itself, and typically moves a centre by 0.1 eV, or by 0.3 for an early metal's d and 0.7 for a metal's p."}, "notes": ["Our DFT code projects the states on free atoms' orbitals, made orthogonal by Löwdin's method, and our own script averages over energy, so counts and shares are approximate.", "A shell's centre is the mean energy of the middle 80% of its filled states, over all its element's atoms, and its marks are the means around their 10% and 90% points. Its count includes its share of the bonds, so a formally empty shell has one too.", "Energies are from the valence-band top, and states are counted down to −17 eV. A shell may have gaps between its marks, so its centre is a mean and needn't be a level. Weight in a distant band can pull a mark far out, and the centre too.", "The shares of the highest filled and the lowest empty state are means over any states that are degenerate with them. Those within 0.3 eV can differ, since a flatter band nearby can outweigh that state.", "The rest of the states lies in shells that aren't named, such as most elements' outer s, or in no orbital, as between the atoms. Most metals' empty p shells aren't projected on, so their neighbours' counts and shares take in part of that weight.", "The empty d shells of Ba and Sr are projected on for the shares, and not for the counts.", "The d shells of Ba and Sr are wide enough to take in part of the neighbours' states, so their weight in the filled states can be too high.", "These states are calculated without spin–orbit coupling, which would split Ba 5p.", "The remaining notes are on the crystal's structure and ground state.", "The gap in r²SCAN+rVV10 is typically 20 to 30% too narrow, by our tests."], "structure": {"cell": {"a": 4.344, "b": 16.009, "c": 8.121}, "sites": [["Ba", "4a", 0, 0.054, 0], ["Sr", "4a", 0, 0.2009, 0.3403], ["Mg", "4a", 0, 0.4037, 0.1381], ["P", "4a", 0, 0.1785, 0.7039], ["P", "4a", 0, 0.4456, 0.8125]], "relaxed_in": "r²SCAN+rVV10", "starting_structure": "a calculated one, made by putting other elements into a structure from the Materials Project or the Crystallography Open Database and relaxing it with the learned potential PET-OMat"}, "values": {"filled_shells": {"Ba 5p": {"electrons_per_atom": 6.0, "centre_eV": -12.85, "lower_mark_eV": -13.1, "upper_mark_eV": -12.0}, "P 3p": {"electrons_per_atom": 5.0, "centre_eV": -1.29, "lower_mark_eV": -2.7, "upper_mark_eV": -0.5}}, "shares_within_0.3_eV_of_the_valence_band_top_percent": {"P 3p": 81, "Ba 5d": 9, "Sr 4d": 6, "the rest": 4}, "shares_within_0.3_eV_of_the_conduction_band_bottom_percent": {"Ba 5d": 44, "Sr 4d": 38, "P 3p": 7, "the rest": 12}, "shares_of_the_highest_filled_state_percent": {"P 3p": 83, "Ba 5d": 10, "Sr 4d": 4, "the rest": 3}, "shares_of_the_lowest_empty_state_percent": {"Ba 5d": 48, "Sr 4d": 38, "P 3p": 5, "the rest": 9}}, "ground_state": {"method": "r²SCAN+rVV10", "program": "our DFT code", "energy_above_hull_meV_per_atom": 49, "magnetic_order": "none"}, "notes_on_the_results": {"notes": ["The highest energy at which Ba 5p holds most of the states is −12.56 eV, and the next band begins 3.00 eV above that.", "The remaining notes are on the crystal's structure and ground state.", "The crystal lies 49 meV per atom above another structure of this formula, one from OQMD in space group Cmc2_1 too but with its atoms arranged differently."]}, "run_times": {"this_property": ["Our DFT code, r²SCAN+rVV10 single point with density of states, 2 runs (10 atoms, 108 k-points, 1,183-point k-mesh for the density of states): 44 s each on 16 vCPUs (AMD EPYC).", "Of these, the runs added for the analysis of the shells (methods run: r²SCAN+rVV10) used 12 vCPU-minutes.", "Of these, the runs added for the analysis of the band edges (methods run: r²SCAN+rVV10) used 12 vCPU-minutes.", "A calculation may also rest on runs that weren't added for it."]}}